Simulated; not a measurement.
{"series": "The resistivity of foreign atoms on the W site of W", "what_changes": "the foreign element", "about": "These values are gathered from the members' own records, and the series may have further members that aren't given here. A pair of members is compared in the methods that have both. The methods disagree on it if two put it in opposite orders, each by more than any stated margin, and it's otherwise too close to tell if one is within that margin. Signs are counted likewise. A percentage is null where the mean size is within the margin. Agreement between methods doesn't show that they're right.", "quantities": [{"quantity": "the added resistivity in the dilute limit, in µΩ·cm per at.%, as a mean over directions", "methods_and_checks": ["The cold residual resistivity of a lone relaxed defect, by plane-wave PAW DFT, with no spin–orbit coupling. This method passed its lab check on elemental metals. The main method differed from the measured residual resistivities of 67 solutes and vacancies, in 12 elemental metals, by 30% on average, where our limit for passing is 35%. The 6 vacancies were off by a factor of 1.6 on average (5 too high), and the 12 solutes in cobalt by a factor of 1.6 on average (11 too low). The worst was a magnetic solute, too low by a factor of 4.9 in r²SCAN, but within a quarter in three other functionals. The main method differed from 6 less certain values, among them Ru's only two, by a factor of 2.3 on average. We found no measurement for Rh, Ir or a compound."], "members": [{"member": "H bound to a vacancy on the W site", "note": "Spin–orbit coupling, which these values lack, raises the small cell's by 37%.", "r²SCAN": 11.6, "PBEsol": 8.71, "RPBE": 10.7, "LAK": 17.4}, {"member": "Li", "note": "Spin–orbit coupling, which these values lack, raises the small cell's by 46%.", "r²SCAN": 7.9, "PBEsol": 6.03, "RPBE": 7.21, "LAK": 15.6}, {"member": "Be", "note": "Spin–orbit coupling, which these values lack, raises the small cell's by 38%.", "r²SCAN": 8.92, "PBEsol": 7.25, "RPBE": 8.21, "LAK": 14.6}, {"member": "B bound to a vacancy on the W site", "note": "Spin–orbit coupling, which these values lack, raises the small cell's by 44%.", "r²SCAN": 10.6, "PBEsol": 8.74, "RPBE": 10.0, "LAK": 14.7}, {"member": "C bound to a vacancy on the W site", "note": "Spin–orbit coupling, which these values lack, raises the small cell's by 33%.", "r²SCAN": 12.8, "PBEsol": 10.6, "RPBE": 12.0, "LAK": 17.5}, {"member": "N bound to a vacancy on the W site", "note": "Spin–orbit coupling, which these values lack, raises the small cell's by 31%.", "r²SCAN": 12.4, "PBEsol": 10.7, "RPBE": 12.0, "LAK": 15.9}, {"member": "O bound to a vacancy on the W site", "note": "Spin–orbit coupling, which these values lack, raises the small cell's by 25%.", "r²SCAN": 13.4, "PBEsol": 11.8, "RPBE": 13.1, "LAK": 16.2}, {"member": "F bound to a vacancy on the W site", "note": "Spin–orbit coupling, which these values lack, raises the small cell's by 18%.", "r²SCAN": 16.8, "PBEsol": 14.4, "RPBE": 16.3, "LAK": 19.9}, {"member": "Mg", "note": "Spin–orbit coupling, which these values lack, raises the small cell's by 50%.", "r²SCAN": 6.39, "PBEsol": 5.26, "RPBE": 5.9, "LAK": 12.5}, {"member": "Al", "note": "Spin–orbit coupling, which these values lack, raises the small cell's by 46%.", "r²SCAN": 8.11, "PBEsol": 6.63, "RPBE": 7.47, "LAK": 12.1}, {"member": "Si", "note": "Spin–orbit coupling, which these values lack, raises the small cell's by 50%.", "r²SCAN": 8.49, "PBEsol": 7.18, "RPBE": 7.92, "LAK": 11.0}, {"member": "P", "note": "Spin–orbit coupling, which these values lack, raises the small cell's by 45%.", "r²SCAN": 10.3, "PBEsol": 9.22, "RPBE": 10.7, "LAK": 12.2}, {"member": "S", "note": "Spin–orbit coupling, which these values lack, raises the small cell's by 46%.", "r²SCAN": 10.6, "PBEsol": 9.06, "RPBE": 9.67, "LAK": 12.7}, {"member": "Cl", "note": "Spin–orbit coupling, which these values lack, raises the small cell's by 37%.", "r²SCAN": 11.1, "PBEsol": 9.82, "RPBE": 10.7, "LAK": 12.8}, {"member": "Ar", "note": "Its r²SCAN energy of formation is about 0.3 eV lower than in the small cell, and so may not have converged. Spin–orbit coupling, which these values lack, raises the small cell's by 55%.", "r²SCAN": 12.2, "PBEsol": 9.86, "RPBE": 11.2, "LAK": 16.6}, {"member": "Ca", "note": "Spin–orbit coupling, which these values lack, raises the small cell's by 56%.", "r²SCAN": 7.49, "PBEsol": 5.86, "RPBE": 6.73, "LAK": 10.2}, {"member": "Sc", "note": "Spin–orbit coupling, which these values lack, raises the small cell's by 56%.", "r²SCAN": 3.78, "PBEsol": 2.87, "RPBE": 3.38, "LAK": 5.85}, {"member": "Ti", "note": "Spin–orbit coupling, which these values lack, raises the small cell's by 56%.", "r²SCAN": 1.27, "PBEsol": 0.978, "RPBE": 1.15, "LAK": 2.04}, {"member": "V", "note": "Spin–orbit coupling, which these values lack, raises the small cell's by 56%.", "r²SCAN": 0.164, "PBEsol": 0.162, "RPBE": 0.159, "LAK": 0.207}, {"member": "Cr", "note": "Spin–orbit coupling, which these values lack, raises the small cell's by 54%.", "r²SCAN": 0.346, "PBEsol": 0.3, "RPBE": 0.309, "LAK": 0.508}, {"member": "Mn", "note": "Spin–orbit coupling, which these values lack, raises the small cell's by 25%. It has a moment only in r²SCAN, PBEsol and RPBE, and r²SCAN tends to overstate metals' moments.", "r²SCAN": 4.49, "PBEsol": 3.75, "RPBE": 4.02}, {"member": "Fe", "note": "Spin–orbit coupling, which these values lack, raises the small cell's by 21%.", "r²SCAN": 4.12, "PBEsol": 3.58, "RPBE": 3.81}, {"member": "Co", "note": "Spin–orbit coupling, which these values lack, raises the small cell's by 15%.", "r²SCAN": 5.57, "PBEsol": 6.03, "RPBE": 5.53}, {"member": "Ni", "r²SCAN": 7.92, "PBEsol": 7.74, "RPBE": 8.13, "LAK": 10.5}, {"member": "Cu", "note": "Spin–orbit coupling, which these values lack, raises the small cell's by 17%.", "r²SCAN": 8.39, "PBEsol": 7.28, "RPBE": 8.0, "LAK": 14.3}, {"member": "Zn", "note": "Spin–orbit coupling, which these values lack, raises the small cell's by 35%.", "r²SCAN": 8.59, "PBEsol": 7.13, "RPBE": 7.9, "LAK": 14.6}, {"member": "Ga", "note": "Spin–orbit coupling, which these values lack, raises the small cell's by 44%.", "r²SCAN": 9.4, "PBEsol": 7.67, "RPBE": 8.58, "LAK": 13.8}, {"member": "Ge", "note": "Spin–orbit coupling, which these values lack, raises the small cell's by 50%.", "r²SCAN": 9.36, "PBEsol": 7.99, "RPBE": 8.73, "LAK": 12.1}, {"member": "As", "note": "Spin–orbit coupling, which these values lack, raises the small cell's by 44%.", "r²SCAN": 10.6, "PBEsol": 9.42, "RPBE": 10.9, "LAK": 12.3}, {"member": "Se", "note": "Spin–orbit coupling, which these values lack, raises the small cell's by 59%.", "r²SCAN": 10.7, "PBEsol": 9.02, "RPBE": 9.59, "LAK": 12.5}, {"member": "Br", "note": "Spin–orbit coupling, which these values lack, raises the small cell's by 52%.", "r²SCAN": 10.3, "PBEsol": 9.04, "RPBE": 9.69, "LAK": 11.5}, {"member": "Y", "note": "Spin–orbit coupling, which these values lack, raises the small cell's by 46%.", "r²SCAN": 4.51, "PBEsol": 3.82, "RPBE": 4.16, "LAK": 5.67}, {"member": "Zr", "note": "Spin–orbit coupling, which these values lack, raises the small cell's by 40%.", "r²SCAN": 1.85, "PBEsol": 1.6, "RPBE": 1.72, "LAK": 2.31}, {"member": "Nb", "note": "Spin–orbit coupling, which these values lack, raises the small cell's by 45%.", "r²SCAN": 0.347, "PBEsol": 0.319, "RPBE": 0.326, "LAK": 0.396}, {"member": "Mo", "note": "Spin–orbit coupling, which these values lack, raises the small cell's by 134%.", "r²SCAN": 0.066, "PBEsol": 0.064, "RPBE": 0.071, "LAK": 0.096}, {"member": "Ru", "r²SCAN": 4.74, "PBEsol": 4.73, "RPBE": 5.3, "LAK": 6.14}, {"member": "Rh", "r²SCAN": 9.5, "PBEsol": 8.74, "RPBE": 9.59, "LAK": 11.7}, {"member": "Pd", "r²SCAN": 9.49, "PBEsol": 8.72, "RPBE": 9.39, "LAK": 13.7}, {"member": "Ag", "note": "Spin–orbit coupling, which these values lack, raises the small cell's by 15%.", "r²SCAN": 8.82, "PBEsol": 7.79, "RPBE": 8.47, "LAK": 15.4}, {"member": "Cd", "note": "Spin–orbit coupling, which these values lack, raises the small cell's by 33%.", "r²SCAN": 9.02, "PBEsol": 7.68, "RPBE": 8.43, "LAK": 15.4}, {"member": "In", "note": "Spin–orbit coupling, which these values lack, raises the small cell's by 42%.", "r²SCAN": 9.69, "PBEsol": 8.03, "RPBE": 8.92, "LAK": 14.3}, {"member": "Sn", "note": "Spin–orbit coupling, which these values lack, raises the small cell's by 48%.", "r²SCAN": 9.45, "PBEsol": 7.96, "RPBE": 8.71, "LAK": 12.3}, {"member": "Sb", "note": "Spin–orbit coupling, which these values lack, raises the small cell's by 51%.", "r²SCAN": 8.62, "PBEsol": 7.75, "RPBE": 8.22, "LAK": 10.2}, {"member": "Te", "note": "Spin–orbit coupling, which these values lack, raises the small cell's by 46%.", "r²SCAN": 8.87, "PBEsol": 8.59, "RPBE": 9.6, "LAK": 9.58}, {"member": "I", "note": "Spin–orbit coupling, which these values lack, raises the small cell's by 60%.", "r²SCAN": 9.74, "PBEsol": 8.49, "RPBE": 8.82, "LAK": 10.6}, {"member": "La", "note": "Spin–orbit coupling, which these values lack, raises the small cell's by 51%.", "r²SCAN": 7.66, "PBEsol": 6.54, "RPBE": 6.98, "LAK": 10.3}, {"member": "Hf", "note": "Spin–orbit coupling, which these values lack, raises the small cell's by 37%.", "r²SCAN": 1.93, "PBEsol": 1.59, "RPBE": 1.78, "LAK": 2.69}, {"member": "Ta", "note": "Spin–orbit coupling, which these values lack, raises the small cell's by 30%.", "r²SCAN": 0.444, "PBEsol": 0.373, "RPBE": 0.415, "LAK": 0.634}, {"member": "Re", "note": "Spin–orbit coupling, which these values lack, raises the small cell's by 20%.", "r²SCAN": 0.476, "PBEsol": 0.442, "RPBE": 0.477, "LAK": 0.692}, {"member": "Os", "r²SCAN": 2.78, "PBEsol": 2.8, "RPBE": 3.04, "LAK": 3.79}, {"member": "Ir", "r²SCAN": 8.27, "PBEsol": 7.75, "RPBE": 8.69, "LAK": 10.2}, {"member": "Pt", "r²SCAN": 10.3, "PBEsol": 9.51, "RPBE": 10.3, "LAK": 13.5}, {"member": "Au", "r²SCAN": 10.1, "PBEsol": 9.04, "RPBE": 9.77, "LAK": 15.8}, {"member": "Pb", "note": "Spin–orbit coupling, which these values lack, raises the small cell's by 47%.", "r²SCAN": 10.5, "PBEsol": 8.86, "RPBE": 9.66, "LAK": 14.0}, {"member": "Bi", "note": "Spin–orbit coupling, which these values lack, raises the small cell's by 49%.", "r²SCAN": 9.91, "PBEsol": 9.15, "RPBE": 9.92, "LAK": 12.2}], "agreement": {"margin": 0.1, "PBEsol against r²SCAN": {"on_each_member's_sign": {"agree": 54, "disagree": 0, "too_close_to_tell": 1}, "on_each_pair's_order": {"agree": 1361, "disagree": 52, "too_close_to_tell": 72}, "mean_difference": -1.03, "mean_absolute_difference_as_percent_of_the_mean_size": 13.7, "mean_absolute_difference_in_changes_between_members_as_percent_of_their_mean_size": 19.1}, "RPBE against r²SCAN": {"on_each_member's_sign": {"agree": 54, "disagree": 0, "too_close_to_tell": 1}, "on_each_pair's_order": {"agree": 1381, "disagree": 40, "too_close_to_tell": 64}, "mean_difference": -0.341, "mean_absolute_difference_as_percent_of_the_mean_size": 5.9, "mean_absolute_difference_in_changes_between_members_as_percent_of_their_mean_size": 11.1}, "LAK against r²SCAN": {"on_each_member's_sign": {"agree": 51, "disagree": 0, "too_close_to_tell": 1}, "on_each_pair's_order": {"agree": 1062, "disagree": 202, "too_close_to_tell": 62}, "mean_difference": 2.82, "mean_absolute_difference_as_percent_of_the_mean_size": 36.0, "mean_absolute_difference_in_changes_between_members_as_percent_of_their_mean_size": 53.4}}}]}